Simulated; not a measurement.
{"property": "migration barrier, by several methods", "host": "SiC", "host_structure": "4H", "defect": "interstitial Ag", "charge": 1, "unpaired_electrons": 0, "definition": "The highest point of the lowest path that was found on which the guest can travel without end in at least one direction, counted from the defect's lowest form (a form is a relaxed local minimum), at a fixed charge and spin. As for diffusion in equilibrium, the path needn't pass through that form, though a guest that starts there has to get out of it first. The guest may take a host atom's site while that atom stays beside it (within 3.3 Å for the lowest form, unless the path has a lower one, and about 4.7 Å on the way, or 0.3 Å more in the larger cell). It leaves out the energy to form the defect, and any trapping at others. That path is r²SCAN's, for travel within the (0 0 1) plane. A rough first look in r²SCAN tried the charges +2, +1 and 0. This one was taken as the lowest of those over part of the gap. It needn't be the stable one at a given Fermi level.", "in_every_method": "The structures are r²SCAN's, in fixed supercells on the host's r²SCAN lattice, and the other methods' values are at those. A method shares the doubts of those that it builds on. There is no zero-point, thermal or spin–orbit term, and the two functionals have no added dispersion term. The values are for supercells with no spin polarisation, and a state with opposite moments on two parts of the defect can be lower. A charged cell has a uniform background, and no correction, which would nearly cancel in a barrier.", "check_against_measurements": "Only the two functionals were set against measurements of anything like this defect. The search can miss a lower form or path, which no later method would mend, and a measured barrier can include trapping or be along a harder direction.", "methods": [{"method": "r²SCAN", "program": "dft", "how": "Plane-wave PAW DFT, on the host's r²SCAN lattice, with the supercell fixed and all atoms free. Forms were relaxed from many starts and joined by climbing-image elastic bands, in r²SCAN at 420 eV, in 96 sites with one mean-value k-point. The search then went on from its low forms and hops in 400 sites with one mean-value k-point. In all it took 105 relaxations and 81 bands in r²SCAN. r²SCAN's barrier is from single points on the deciding structures, at 520 eV with 2×2×2 k-points. Those runs were made earlier, and aren't among the times below.", "known_error": "It missed 10 loosely measured barriers of interstitials, most in nitrides, by 0.43 eV on average (at worst 1.15 too low).", "barrier_eV": 0.45}, {"method": "HSE06", "program": "dft", "how": "r²SCAN's value, plus the change from r²SCAN to HSE06 in self-consistent single points, in 96 sites at 520 eV with one mean-value k-point.", "known_error": "With its own structures it did about as well as r²SCAN on those.", "barrier_eV": 0.46}, {"method": "RPA+ on r²SCAN's orbitals", "program": "dft", "how": "r²SCAN's value, plus the change from r²SCAN to exact exchange with random-phase correlation and a local short-range correction, evaluated once on r²SCAN's orbitals. That is for the whole cell of 96 sites at 500 eV, without the cores' correlation, at the one k-point (½, ½, 0).", "known_error": "It wasn't checked on this sort of defect, and was no nearer than r²SCAN to other guests' measured barriers. Another k-point moved its change by up to 0.24 eV in a test with a small gap, and by 0.03 or less in four others.", "barrier_eV": 0.53, "each_run_with_its_scf": ["10.9 minutes on 32 vCPUs, with 20 GiB", "11.2 minutes on 32 vCPUs, with 20 GiB"]}, {"method": "RPA+ on HSE06's orbitals", "program": "dft", "how": "HSE06's value, plus the change from HSE06 to exact exchange with random-phase correlation and a local short-range correction, evaluated once on HSE06's orbitals. That is for the whole cell of 96 sites at 500 eV, without the cores' correlation, at the one k-point (½, ½, 0).", "known_error": "It wasn't checked on this sort of defect, and was no nearer than r²SCAN to other guests' measured barriers. Other k-points moved its change by up to 0.05 eV in five hops in Si and Ge.", "barrier_eV": 0.53, "each_run_with_its_scf": ["14.6 minutes on 32 vCPUs, with 25 GiB", "13.0 minutes on 32 vCPUs, with 25 GiB"]}, {"method": "CCSD(T) embedded in RPA+", "program": "dft", "how": "The value in RPA+ on HSE06's orbitals, plus the change when coupled cluster with singles, doubles and perturbative triples replaces it for 74 electrons on and around 1 Ag, 7 C and 4 Si, in the same cell and at the same k-point. It keeps about 8 to 11 virtual natural orbitals for each occupied one, with an MP2 correction for more. The rest of the crystal stays in RPA+.", "known_error": "It wasn't checked on this sort of defect, and was no nearer than r²SCAN to other guests' measured barriers. A larger region or more virtual orbitals moved it by up to 0.03 eV in five simple closed-shell hops.", "barrier_eV": 0.47, "each_run_with_its_scf_and_rpa": ["52.0 minutes on 32 vCPUs, with 40 GiB", "65.2 minutes on 32 vCPUs, with 40 GiB"]}], "warnings_in_those_runs": {"correlation_precision": "With these settings, the correlated method runs partly below double precision."}, "structures": {"about": "r²SCAN's places in the smaller cell, in Å, of the atoms near the change, at the minimum and then at the saddle, where like atoms are paired by nearness. The saddle needn't lie beside the minimum, so the arrows needn't show a single hop, and an atom's periodic image may be nearer to the guest than the place that is shown. A star marks CCSD(T)'s region.", "unit_cell_ang": [[3.078, 0.0, 0.0], [-1.539, 2.665, 0.0], [0.0, 0.0, 10.077]], "supercell_ang": [[0.0, 0.0, 10.077], [0.0, 10.661, 0.0], [-9.233, -5.33, 0.0]], "atoms": ["Ag* 0.00 0.00 0.00 → -0.17 -0.10 -2.42", "C* -1.58 -0.91 -1.73 → -1.67 -0.97 -1.40", "C* 0.00 0.00 -4.20 → 0.07 0.04 -4.43", "C* 1.65 0.95 0.91 → 1.54 0.89 0.87", "C* 0.00 -1.91 0.91 → 0.01 -1.80 0.92", "C* -1.65 0.95 0.91 → -1.55 0.91 0.92", "C* 0.00 1.82 -1.73 → 0.02 1.88 -1.64", "C* 1.57 -0.91 -1.73 → 1.64 -0.93 -1.64", "Si* -1.55 -0.89 -3.61 → -1.65 -0.95 -3.85", "Si* 1.68 0.97 -1.16 → 1.62 0.94 -0.99", "Si* 0.00 -1.94 -1.16 → -0.02 -1.91 -0.91", "Si* -1.68 0.97 -1.16 → -1.66 0.94 -0.91", "Si 0.00 1.79 -3.61 → 0.02 1.91 -3.69", "Si 1.55 -0.89 -3.61 → 1.66 -0.94 -3.69", "Si 1.63 -0.94 1.55 → 1.57 -0.90 1.46", "Si 0.00 1.89 1.55 → 0.00 1.81 1.46", "Si -1.64 -0.94 1.55 → -1.57 -0.91 1.45"]}, "run_times": ["r²SCAN single point, in the DFT code, 2 runs (97 atoms): 10 s each on 16 vCPUs (AMD EPYC).", "HSE06 single point, in the DFT code, 2 runs (97 atoms): 29 to 32 s each on 16 vCPUs (AMD EPYC).", "RPA+ single point on r²SCAN's orbitals, in the DFT code, 2 runs (97 atoms): 655 to 673 s each on 32 vCPUs (AMD EPYC).", "RPA+ single point on HSE06's orbitals, in the DFT code, 2 runs (97 atoms): 780 to 879 s each on 32 vCPUs (AMD EPYC).", "CCSD(T) within RPA+ single point on HSE06's orbitals, in the DFT code, 2 runs (97 atoms): 3,119 to 3,913 s each on 32 vCPUs (AMD EPYC)."]}